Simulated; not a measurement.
{"material": "amorphous SiO₂/largely crystalline HfO₂ with an oxide layer of 75% Sc and 25% C", "family": "dipole layers between amorphous silica and largely crystalline hafnia", "design": {"dopant": "Sc", "codopant": "C", "share": 25}, "added_cations_1e14_per_cm2": {"C": 1.81, "Sc": 5.44}, "method": "Learned potentials made this structure. NEP89 quenched the two films, and PET-MAD relaxed them, and then, with every mass set to 25 u, melted the middle of the stack at 5000 K, held it at 3200 K for 4.5 ps, cooled it to 1400 K in 9 ps and then to 100 K, and relaxed it. r²SCAN at 500 eV (PAW, Γ point, dipole correction) then relaxed it for up to 12 steps, towards 0.12 eV/Å. Atoms tagged 0 stayed where the potentials put them, and those tagged 2 moved as one body. The undoped stacks' and crystalline oxides' values were calculated beforehand in the DFT code, with the same PAW files. A threshold shift is the vacuum step of a blank, which is the same stack with a layer of HfO₂, less this stack's. In trials with C alone, no chain of bonds joined the silica to the hafnia in 12 of 16 cells. The shift of such a cell is that of two separate faces with the oxide between them, and not of a bonded gate stack. About half of the carbon was free CO₂.", "check_against_measurements": "This method missed its check: for six elements, differences between mean shifts were 0.32 V off, where 0.25 was allowed and predicting no change gives 0.44. That supports a large change's direction, and not its size. The other quantities are unchecked. No measured shift was compared for C. Measured with Sc alone, in other stacks: −0.05 V for a whole film of its oxide, with fixed charge taken out (Adachi et al., ECS Transactions 11(4), 157, 2007).", "limits": "There is no silicon channel, gate metal or fixed charge, and the layer was put at the interface by hand. The potentials have no explicit long-range electrostatics. PET-MAD's energies favour large dipoles more than r²SCAN's do, so it probably exaggerates differences between layers. The slab's free faces can set its gap. The melt's height is fixed by an assumed volume for each oxide, which the added thickness mostly repeats.", "note": "This is one small glass. Its step scatters from glass to glass by 0.6 to 1.2 V, depending on the layer, so only the mean of many is a prediction. A state's shares are as the DFT code divides it among the atoms, and another division would give other shares.", "zero_of_the_shifts": "The blank only adds HfO₂ to HfO₂, which should shift nothing, yet its vacuum step lies 0.26 ± 0.05 V from that of the stack with no layer, for an unknown cause. So the zero of these shifts is unsure by about that much, and those from the blank were mostly more negative than the measured ones. This layer's mean shift is negative from the blank and positive from the stack with no layer, so the calculation doesn't show which way it moves a threshold.", "threshold_shift_of_all_cells_V": {"mean": -0.112, "standard_error": 0.085, "cells": 128, "mean_from_the_stack_with_no_layer": 0.152}, "r2SCAN": {"vacuum_step_hafnia_less_silica_eV": 0.744, "slab_gap_eV": 3.539, "highest_filled_state_shares": {"Si": 0.0, "O": 0.96, "Hf": 0.04, "C": 0.0, "Sc": 0.0}, "lowest_empty_state_shares": {"Si": 0.22, "O": 0.72, "Hf": 0.01, "C": 0.01, "Sc": 0.05}, "threshold_shift_V": -2.288, "largest_force_left_eV_per_angstrom": 0.11, "dopants": {"C": {"effective_coordination_number": 2.97, "oxygen_bond_angstrom": 1.28, "share_of_its_oxygens_on_Si": 0.17, "share_of_its_oxygens_on_Hf": 0.33}, "Sc": {"effective_coordination_number": 4.47, "oxygen_bond_angstrom": 2.043, "share_of_its_oxygens_on_Si": 0.19, "share_of_its_oxygens_on_Hf": 0.74}}, "Si_O_Si_bridges": 44, "oxygens_on_one_Si": 8, "O_O_bonds": 0}, "structure_from_the_learned_potentials": {"cell_angstrom": [10.5, 10.5, 29.0], "elements": "Si O Si Si Si O O O O Si O O Si O O O O O Si O O Si O O Si Si O Si O Si O O O O Si O O Si O Si O O O Si Si O Si Si Si O Si O O O Si O O O O O O O O Si O O O O O Si O O Hf O Hf O O O O O O Hf O O O Hf Hf O Hf O O Hf Hf Hf O O Hf O Hf O O Hf Hf Hf O Hf O O O Hf O O Hf Hf Hf O O O O O O Hf O O Hf O O O O O O O O O O Hf O O Hf Hf O O O O O C O O C Sc O Sc O O Sc O O Sc O Sc Sc O O O O", "tags": "000010011100010000011100110110011101101110000110110000111001101111001000221212122212212122222111211121122122221122122121122111222221111112111111111111111111111111111", "positions_angstrom": [[8.664, 9.329, 6.275], [10.185, 8.838, 6.214], [7.684, 6.596, 6.128], [7.259, 2.282, 8.554], [8.722, 8.86, 11.086], [2.057, 10.131, 6.196], [5.978, 1.662, 7.76], [2.754, 5.545, 11.284], [8.136, 0.862, 16.536], [2.786, 2.379, 9.13], [9.453, 3.037, 5.281], [3.985, 9.291, 7.671], [4.941, 5.082, 6.301], [10.197, 1.537, 11.206], [10.035, 4.465, 7.53], [1.264, 8.725, 8.259], [8.048, 9.364, 7.795], [1.68, 3.224, 8.327], [7.469, 8.053, 8.594], [1.565, 10.098, 10.57], [3.57, 7.298, 9.469], [2.837, 0.212, 13.779], [6.226, 5.941, 5.785], [8.746, 0.332, 5.664], [5.269, 4.349, 9.2], [3.975, 6.43, 10.756], [8.416, 2.32, 7.438], [8.594, 1.334, 11.231], [4.148, 3.216, 9.39], [5.539, 1.998, 6.214], [4.389, 0.881, 5.944], [0.561, 5.644, 12.631], [9.828, 9.116, 9.954], [7.874, 1.518, 9.81], [3.386, 0.126, 6.985], [2.22, 2.078, 10.609], [0.519, 5.02, 9.98], [2.026, 5.938, 6.148], [8.278, 10.322, 11.64], [4.878, 9.071, 11.954], [6.751, 3.722, 9.135], [6.88, 1.986, 5.291], [7.811, 8.13, 5.526], [4.512, 8.522, 8.972], [0.859, 4.606, 8.444], [8.417, 0.2, 14.454], [1.25, 1.006, 11.333], [1.22, 8.806, 6.638], [1.154, 5.929, 11.17], [5.217, 5.374, 10.506], [9.922, 4.499, 5.901], [8.8, 5.603, 5.506], [1.813, 5.718, 7.749], [5.887, 7.891, 8.453], [1.081, 5.467, 14.193], [8.97, 8.155, 15.57], [3.652, 9.792, 12.687], [4.932, 5.23, 7.904], [3.539, 5.602, 5.682], [1.133, 7.481, 10.707], [1.658, 0.95, 12.886], [0.9, 5.006, 5.385], [4.799, 9.409, 10.335], [0.898, 8.824, 9.828], [7.637, 8.033, 10.207], [9.016, 8.093, 12.46], [4.967, 3.49, 5.99], [1.839, 7.519, 5.895], [3.819, 1.375, 14.41], [8.409, 1.913, 5.867], [7.998, 6.759, 7.742], [3.024, 1.074, 8.228], [6.176, 5.124, 22.193], [7.288, 3.374, 21.903], [7.072, 4.965, 18.154], [10.009, 10.371, 21.705], [10.343, 10.399, 17.915], [7.619, 1.625, 23.717], [4.95, 8.474, 19.355], [4.81, 1.621, 23.669], [10.008, 3.367, 21.701], [3.512, 10.371, 23.292], [0.668, 7.241, 17.409], [2.04, 10.37, 21.9], [7.29, 10.376, 21.903], [5.665, 6.635, 15.793], [0.924, 1.621, 22.182], [3.419, 4.977, 19.556], [0.926, 8.621, 22.185], [2.368, 8.622, 23.715], [2.367, 1.624, 23.708], [8.764, 3.371, 23.29], [0.926, 5.12, 22.183], [7.112, 1.646, 18.574], [2.007, 1.717, 16.252], [8.287, 3.366, 18.384], [6.177, 8.625, 22.191], [6.214, 9.277, 12.781], [10.403, 6.96, 19.317], [8.942, 5.85, 18.263], [4.76, 10.374, 21.709], [4.491, 3.35, 19.612], [9.996, 3.222, 19.535], [8.763, 10.373, 23.292], [7.621, 5.122, 23.719], [2.001, 8.272, 16.166], [10.062, 1.622, 23.661], [4.81, 5.122, 23.668], [2.038, 6.871, 21.901], [6.174, 1.624, 22.192], [4.801, 5.55, 14.158], [7.742, 4.519, 12.228], [3.513, 6.87, 23.293], [3.51, 3.371, 23.292], [9.481, 10.115, 19.703], [10.007, 6.87, 21.701], [4.81, 8.621, 23.665], [2.79, 9.87, 17.547], [2.367, 5.121, 23.714], [5.449, 0.635, 17.28], [6.414, 8.529, 16.405], [8.766, 6.871, 23.293], [7.62, 8.627, 23.719], [0.824, 1.604, 20.001], [1.499, 1.031, 18.142], [5.916, 1.808, 20.114], [4.759, 6.872, 21.708], [10.062, 5.119, 23.658], [4.759, 3.371, 21.71], [2.039, 3.373, 21.896], [10.062, 8.616, 23.661], [7.749, 2.274, 12.305], [4.454, 3.585, 15.822], [3.305, 2.096, 18.525], [6.871, 7.024, 14.057], [7.857, 8.762, 13.931], [6.109, 5.089, 20.027], [7.288, 6.875, 21.908], [4.795, 9.248, 17.629], [4.037, 1.887, 16.595], [1.673, 6.847, 14.754], [0.403, 5.062, 20.012], [8.891, 8.272, 18.918], [0.627, 8.696, 20.097], [0.426, 2.888, 17.77], [7.131, 3.438, 12.416], [8.754, 1.546, 19.878], [10.354, 4.991, 15.196], [8.688, 1.041, 15.393], [3.988, 3.627, 14.036], [5.758, 3.276, 17.996], [8.212, 9.24, 17.214], [2.108, 9.728, 14.817], [5.431, 6.167, 17.732], [9.356, 6.33, 16.349], [3.913, 7.802, 16.321], [9.49, 2.0, 15.16], [4.613, 6.494, 19.622], [7.497, 10.185, 18.792], [0.581, 3.054, 15.806], [6.106, 5.819, 12.754], [2.005, 4.112, 14.308], [4.666, 7.366, 11.911], [7.389, 5.57, 16.202], [5.893, 3.461, 12.758]]}, "structure_after_r2SCAN": {"cell_angstrom": [10.5, 10.5, 29.0], "elements": "Si O Si Si Si O O O O Si O O Si O O O O O Si O O Si O O Si Si O Si O Si O O O O Si O O Si O Si O O O Si Si O Si Si Si O Si O O O Si O O O O O O O O Si O O O O O Si O O Hf O Hf O O O O O O Hf O O O Hf Hf O Hf O O Hf Hf Hf O O Hf O Hf O O Hf Hf Hf O Hf O O O Hf O O Hf Hf Hf O O O O O O Hf O O Hf O O O O O O O O O O Hf O O Hf Hf O O O O O C O O C Sc O Sc O O Sc O O Sc O Sc Sc O O O O", "tags": "000010011100010000011100110110011101101110000110110000111001101111001000221212122212212122222111211121122122221122122121122111222221111112111111111111111111111111111", "positions_angstrom": [[8.664, 9.329, 6.275], [10.185, 8.838, 6.214], [7.684, 6.596, 6.128], [7.259, 2.282, 8.554], [8.712, 8.745, 11.081], [2.057, 10.131, 6.196], [5.978, 1.662, 7.76], [2.704, 5.452, 11.163], [8.101, 0.589, 16.421], [2.764, 2.358, 9.149], [9.453, 3.037, 5.281], [3.985, 9.291, 7.671], [4.941, 5.082, 6.301], [10.198, 1.432, 11.192], [10.035, 4.465, 7.53], [1.264, 8.725, 8.259], [8.048, 9.364, 7.795], [1.68, 3.224, 8.327], [7.469, 8.053, 8.594], [1.556, 10.039, 10.545], [3.555, 7.287, 9.412], [2.803, -0.008, 13.774], [6.226, 5.941, 5.785], [8.746, 0.332, 5.664], [5.251, 4.314, 9.175], [3.906, 6.39, 10.696], [8.416, 2.32, 7.438], [8.597, 1.223, 11.213], [4.14, 3.179, 9.378], [5.539, 1.998, 6.214], [4.389, 0.881, 5.944], [0.486, 5.456, 12.546], [9.813, 8.991, 9.928], [7.872, 1.527, 9.808], [3.386, 0.126, 6.985], [2.204, 2.019, 10.618], [0.435, 5.009, 9.938], [2.026, 5.938, 6.148], [8.244, 10.212, 11.539], [4.866, 8.953, 11.943], [6.744, 3.726, 9.095], [6.88, 1.986, 5.291], [7.811, 8.13, 5.526], [4.512, 8.522, 8.972], [0.859, 4.606, 8.444], [8.435, -0.206, 14.411], [1.249, 0.923, 11.348], [1.22, 8.806, 6.638], [1.11, 5.861, 11.141], [5.166, 5.338, 10.457], [9.922, 4.499, 5.901], [8.8, 5.603, 5.506], [1.813, 5.718, 7.749], [5.887, 7.891, 8.453], [1.052, 5.148, 14.073], [8.98, 7.706, 15.431], [3.61, 9.642, 12.627], [4.932, 5.23, 7.904], [3.539, 5.602, 5.682], [1.151, 7.424, 10.712], [1.646, 0.808, 12.897], [0.9, 5.006, 5.385], [4.812, 9.376, 10.334], [0.888, 8.76, 9.831], [7.623, 7.942, 10.189], [9.011, 7.943, 12.417], [4.967, 3.49, 5.99], [1.839, 7.519, 5.895], [3.86, 1.118, 14.342], [8.409, 1.913, 5.867], [7.998, 6.759, 7.742], [3.024, 1.074, 8.228], [6.052, 4.594, 21.988], [7.164, 2.844, 21.697], [6.968, 4.497, 17.931], [9.886, 9.841, 21.5], [10.294, 9.926, 17.635], [7.495, 1.095, 23.511], [4.898, 8.017, 19.139], [4.686, 1.091, 23.463], [9.884, 2.837, 21.495], [3.388, 9.841, 23.086], [0.619, 6.763, 17.253], [1.916, 9.84, 21.694], [7.166, 9.846, 21.698], [5.589, 6.236, 15.613], [0.801, 1.091, 21.976], [3.32, 4.529, 19.314], [0.802, 8.091, 21.979], [2.244, 8.092, 23.509], [2.243, 1.094, 23.502], [8.64, 2.841, 23.084], [0.802, 4.59, 21.977], [7.014, 1.173, 18.395], [2.041, 1.376, 16.07], [8.165, 2.915, 18.247], [6.053, 8.095, 21.986], [6.211, 9.086, 12.76], [10.31, 6.461, 19.145], [8.803, 5.404, 18.102], [4.636, 9.844, 21.503], [4.406, 2.918, 19.454], [9.886, 2.709, 19.34], [8.64, 9.843, 23.086], [7.497, 4.592, 23.513], [1.937, 7.911, 16.07], [9.938, 1.092, 23.456], [4.687, 4.592, 23.462], [1.915, 6.341, 21.695], [6.05, 1.094, 21.986], [4.697, 5.282, 13.916], [7.691, 4.306, 12.023], [3.389, 6.34, 23.087], [3.386, 2.841, 23.086], [9.461, 9.659, 19.485], [9.883, 6.34, 21.496], [4.686, 8.091, 23.459], [2.728, 9.412, 17.43], [2.243, 4.591, 23.508], [5.383, 0.231, 17.053], [6.395, 8.145, 16.136], [8.642, 6.341, 23.087], [7.496, 8.097, 23.513], [0.697, 1.032, 19.764], [1.459, 0.592, 17.908], [5.792, 1.316, 19.899], [4.635, 6.342, 21.502], [9.938, 4.589, 23.452], [4.635, 2.841, 21.504], [1.915, 2.843, 21.691], [9.938, 8.086, 23.455], [7.78, 2.092, 12.352], [4.358, 3.412, 15.672], [3.222, 1.67, 18.36], [6.835, 6.656, 13.884], [7.787, 8.393, 13.931], [5.97, 4.561, 19.802], [7.164, 6.345, 21.703], [4.769, 8.838, 17.438], [4.091, 1.662, 16.486], [1.666, 6.507, 14.632], [0.284, 4.539, 19.797], [8.866, 7.833, 18.663], [0.552, 8.191, 19.893], [0.329, 2.416, 17.56], [7.11, 3.233, 12.313], [8.656, 1.043, 19.676], [10.347, 4.607, 15.059], [8.671, 0.71, 15.288], [3.948, 3.346, 13.882], [5.623, 2.784, 17.747], [8.246, 8.864, 17.019], [2.08, 9.423, 14.727], [5.379, 5.765, 17.541], [9.276, 5.887, 16.211], [3.855, 7.417, 16.151], [9.462, 1.659, 14.993], [4.513, 6.045, 19.42], [7.423, 9.714, 18.566], [0.594, 2.667, 15.624], [6.025, 5.562, 12.558], [1.967, 3.794, 14.064], [4.598, 7.276, 11.862], [7.305, 5.122, 15.991], [5.863, 3.225, 12.604]]}, "run_times": ["melt and quench of 2 cells with the learned potential PET-MAD, 64 runs (165 atoms): 2,082 to 5,912 s each on 4 vCPUs (AMD EPYC, Intel Xeon).", "r²SCAN relaxation, 128 runs (165 atoms): 123 to 1,053 s each on 16 vCPUs (AMD EPYC, Intel Xeon).", "HSE06 single point, 4 runs (165 atoms): 531 to 640 s each on 16 vCPUs (AMD EPYC, Intel Xeon)."]}